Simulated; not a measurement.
{"formula": "Na5SrCl7", "space_group": "Cmcm", "property": "spin–orbit splittings at the band edges", "method": {"name": "r²SCAN with spin–orbit coupling", "program": "dft", "known_error": "In our tests on 11 semiconductors with no atom heavier than tellurium, r²SCAN's split-off energies were typically 5% under the measured ones (in Carrier and Wei, arXiv:cond-mat/0403409), while its gaps are usually too narrow, and its spin splittings have had only one test against measurement (Sakano et al., arXiv:1205.3005)."}, "notes": ["The bands, and so the gap, were made self-consistent with spin–orbit coupling, with no atom moved.", "The crystal has an inversion, which with time reversal keeps every level twofold, so no band's spins are split.", "The remaining notes are on the crystal's structure and ground state.", "The gap of a halide in r²SCAN is typically 25 to 35% too narrow, by our tests."], "values": {"r²SCAN_gap_without_the_coupling_eV": 5.9, "r²SCAN_gap_with_the_coupling_eV": 5.89, "valence_top_at": "Γ", "conduction_bottom_at": "Γ", "valence_spin_splitting_meV": 0, "valence_spin_splitting_coefficient_α_eV_Å": 0, "conduction_spin_splitting_meV": 0, "conduction_spin_splitting_coefficient_α_eV_Å": 0}, "structure": {"cell": {"a": 3.998, "b": 13.071, "c": 23.345}, "sites": [["Na", "4a", 0, 0, 0], ["Na", "8f", 0, 0.2758, 0.0713], ["Na", "8f", 0, 0.4582, 0.6435], ["Sr", "4c", 0, 0.7948, 0.25], ["Cl", "4c", 0, 0.4532, 0.25], ["Cl", "8f", 0, 0.0933, 0.6114], ["Cl", "8f", 0, 0.1867, 0.1767], ["Cl", "8f", 0, 0.3646, 0.5361]], "relaxed_in": "r²SCAN", "starting_structure": "a calculated one from the Alexandria database"}, "ground_state": {"method": "r²SCAN", "program": "dft", "energy_above_hull_meV_per_atom": 13, "magnetic_order": "none"}, "notes_on_the_results": {"notes": ["Without the coupling, neither edge is a threefold level that lies clear of the other bands, so no split-off energy is given."]}, "run_times": {"this_property": ["r²SCAN+SOC single point with band energies (26 atoms, 20 k-points, with a search for the band edges over many further k-points): 31 s on 16 vCPUs (Intel Xeon)."]}}